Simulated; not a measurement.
{"formula": "Ti6PtZn5", "space_group": "Cmmm", "property": "a calculation that gave no result", "of": {"calculation": "magnetocrystalline anisotropy", "settings": {"functional": "r2SCAN", "self-consistent": false}}, "method": {"name": "magnetocrystalline anisotropy, for the crystal as relaxed in r²SCAN", "program": "dft"}, "notes": ["The remaining notes are on the crystal's structure and ground state.", "r²SCAN can give a metal moments that are too large, or that the real one lacks, and can choose the wrong order."], "structure": {"cell": {"a": 3.963, "b": 12.016, "c": 7.753}, "sites": [["Ti", "4k", 0, 0, 0.2462], ["Ti", "8n", 0, 0.3331, 0.2498], ["Pt", "2b", 0.5, 0, 0], ["Zn", "2c", 0.5, 0, 0.5], ["Zn", "4i", 0, 0.1639, 0], ["Zn", "4j", 0, 0.1656, 0.5]], "relaxed_in": "r²SCAN", "starting_structure": "a calculated one from the Alexandria database"}, "ground_state": {"method": "r²SCAN", "program": "dft", "energy_above_hull_meV_per_atom": 35, "magnetic_order": "antiferromagnetic"}, "notes_on_the_results": {"notes": ["The anisotropy is not settled, since the spins' response to spin–orbit coupling could not be solved."]}, "run_times": {"this_calculation": ["r²SCAN single point with force-theorem magnetic anisotropy, stopped by an error (12 atoms, 300 k-points, spin-polarised): 2.0 min on 16 vCPUs (AMD EPYC)."]}}